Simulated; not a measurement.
{"title": "A matched pair for the selective deposition of Al₂O₃: AlMe₂(OiPr), with Hacac as the inhibitor, on Ru(0001) and on Al₂O₃", "precursor": "AlMe₂(OiPr) [isopropoxodimethylaluminium]", "inhibitor": "Hacac [acetylacetone (enol)]", "co-reactant": "H₂O [water]", "series": ["Selective deposition: AlMe₂(OiPr) [isopropoxodimethylaluminium], after each inhibitor, on two surfaces. The first is bare Ru(0001), and the second is amorphous Al₂O₃ with 7.2 OH per nm²"], "method": "Plane-wave PAW DFT, on periodic slabs. Learned potentials quenched any glass and proposed the poses and paths, and r²SCAN+rVV10 refined the lowest, so it gives the structures, bond lengths and charges. The other functionals' energies are single points on those structures, with hybrids only where the slab has a gap. A lower pose or path may exist, and only a few sorts of first reaction were searched. On a layer those were up to three sorts at what is left of the surface, and one attack on the inhibitor.", "known_errors": "Such calculations failed our test of whether they predict a measured selectivity. A kinetic rule, which we fixed beforehand, turned their energies into a call of growth on one surface, on the other, or with no selectivity. It was right for 22 of 50 published cases (44%), where always saying “no selectivity” is right for 25. Of the 25 selective cases it got 6 and had 3 backwards, and it called 9 of the other 25 selective. Where all the functionals agreed it was right for 19 of 38. On 24 further cases it got 11, as does that same guess. This tests the slabs, the energies and that rule together, and says nothing of any one energy's accuracy. The simpler comparisons of rates that are given here weren't tested themselves, and neither they nor the methods' agreement should be read as a forecast of whether or where a film grows. Each surface is one small, ideal patch, which is taken to stay as it is. A rate is that of the most reactive site that was found, however scarce, so a face with few such sites can seem as reactive as one with many. Steps, grain boundaries, dirt, later reactions, the precursor's decomposition in the gas and the growth of nuclei are left out, so a ratio of first steps' rates isn't a film's selectivity. This method's transition states missed our check against measurements: r²SCAN+rVV10 put 18 of 19, mostly of small molecules on silicon and metals, lower against the gas than experiments do, and was off by 0.38 eV on average (76% of their mean size, or 3.7 decades in a rate at 250 °C), and rev-vdW-DF2 by 0.30 eV (59%). A second check judged r²SCAN+rVV10's mean errors by pass marks that we fixed beforehand. Its measurements are mostly of small molecules, and its desorptions mostly of weakly bound ones, near 200 K. The 55 free-energy barriers to desorption from metals were 22% off, mostly too high, which passes, but is no better than guessing one value for all (rev-vdW-DF2 was 30% off, mostly too low, and misses). Without Au and Ag r²SCAN+rVV10's error is 32%, which would miss. The 31 on bare oxides and graphite were 18% off, which passes (rev-vdW-DF2 was 29% off, and misses). The 20 prefactors of desorption were 1.5 decades off, mostly too high, which only just passes, but is no better than guessing one value for all. The 16 free-energy barriers to a first reaction on metals were 26% off, mostly too low, which misses (rev-vdW-DF2 was 26% off, mostly too low, and misses). The 14 free-energy barriers to a layer's decomposition on metals were 51% off, mostly too high, which misses, and is no better than guessing one value for all (rev-vdW-DF2 was 50% off, and misses). The worst was four times too high, in a perfect layer that left its fragments no free site, and 3 more layers gave no value. The 10 chances that a precursor reacts at a collision were 4.2 decades off, too high in 8, which misses, and is no better than guessing one value for all (rev-vdW-DF2 was 4.0 decades off, too high in 8, and misses). About half of those references are our estimates from the dose that saturates a face, whereas the calculation is for its best site. The 12 chances that H₂ or CH₄ reacts at a collision with a metal were 1.6 decades off, too high in 12, which passes (rev-vdW-DF2 was 1.0 decades off, too high in 10, and passes). The 43 full layers' densities were 27% off, which misses. On metals the outcome was right for 42 of 43 molecules that react on heating, and 18 of 27 that leave whole, which misses. Another 5 of its slowest cases hadn't ended. No rate was checked for a precursor of Mo, Ru or Hf, on a native oxide, or for any precursor on a layer. The Al₂O₃ slab isn't in its lowest form. The values here count from the slab as it was prepared, unless they say otherwise.", "definitions": "Energies are electronic ones, in eV, with no zero-point term. A binding energy, a top and a reaction energy count from the surface and the molecule apart, and are negative where they lie lower. A reaction's top is its highest saddle, or what stands in for one, and its products may lie higher still. Its barrier is that top above the whole molecule's bound state, as it's given. No barrier was searched between that state and the gas or a path's start, so the desorption barrier is taken as the binding's size. A reaction's values are those of the site where its path was followed, and its product may lie lower at another. A table of the fastest reaction's rates takes each method's own fastest at each temperature. But on a layer each reaction's way in from the gas was followed too, and gives the top where it's the harder step. A layer's loss counts from the intact layer, with any co-reactant apart. It's that of one of the better-held molecules, so a weaker one may go sooner, and the last ones later. A method that has no value for it is given r²SCAN+rVV10's in the fates. Those and the uptakes are a freshly dosed layer's, before any co-reactant. A star marks what is bound to the surface, and ·H a molecule or ligand that has taken up a hydrogen.", "rates": {"about": "Rates are by transition-state theory, from each named method's energies on r²SCAN+rVV10's structures, with a value for each temperature. The spread is the range of the methods' logarithms. rev-vdW-DF2 and optB88-vdW are close kin, so their agreement shows little. Gases are ideal, with their translation, rigid rotation, symmetry number and spin. Calculated vibrations are r²SCAN+rVV10's harmonic ones, of the whole molecule and of the surface's light atoms that it engages. A small imaginary one counts as real, and any under 50 cm⁻¹ is raised to that. Estimated vibrations come from a rule of ours, which turns a gas's rigid motions into soft vibrations and is fitted to calculated ones, so their prefactors are only typical ones. On 919 calculated states, most of them outside that fit, it misses the free energy's thermal part by 12% on average (about 13-fold in a rate at 280 °C), and by far more with bulky ligands, so it's shifted to match a like calculated state where there is one. For a bulky precursor that is bonded or reacting on an insulator's layer, that shift instead comes from fits of ours to how tightly its structure is held, made on about 4,000 calculated states. With each face left out in turn, they miss those states' thermal part by 5% on average (about threefold in a rate at 250 °C). They're less sure in the most crowded states, and at a top that is no saddle. On a conductor's layer the same fits are used, and are less sure, since they were made on insulators. They're corrected there by half of their mean miss on the clean face, for that precursor or else for others. Every site is taken to cover 0.2 nm², to match the calculated one, to ignore its neighbours and to trap each molecule that strikes it while it's empty. Desorption follows from that by detailed balance. “At once” marks a constant over kT/h, about 10¹³ s⁻¹, where this theory fails and no spread is given. A reaction's rate is how fast an unreacted site is converted for good, if that were its only reaction. A product can fall back until its by-product leaves, or until a further step uses it up, which is assumed to take a second. Only the time that a site spends unreacted is counted, so a rate can exceed that step's. A reaction with no barrier, whose product lies below the bound molecule, is taken straight from the gas, with no wait as that molecule, so its rate is an upper limit. A layer's group that leaves as a molecule counts as lost only once it's in the gas. An H atom that splits off an arriving molecule on a metal is assumed not to return. The rate includes the wait for a molecule, so it can't exceed the collisions, and methods that all reach that limit may still differ on the barrier. Tunnelling, other conformers and a weakly bound molecule's free gliding are left out, so the spread isn't the whole error. These are single steps on an ideal face, and not rates of growth.", "celsius": [150, 250, 350], "pressures_Pa": {"precursor": 10, "inhibitor": 100, "co-reactant": 100}}, "surfaces": {"Ru(0001)": {"is": "bare Ru(0001)", "work_function_eV": {"r²SCAN+rVV10": 5.15}}, "Al₂O₃": {"is": "amorphous Al₂O₃ with 7.2 OH per nm²", "note": "This is one patch of 1.1 nm² of one glass, whose sites differ from each other and from other patches'.", "slab's_band_edges_from_the_vacuum_eV": {"r²SCAN+rVV10": {"highest_filled": -6.72, "lowest_empty": -2.14}, "HSE06-D3(BJ)": {"highest_filled": -7.6, "lowest_empty": -1.92}}}}, "precursor_on_the_clean_surfaces": {"Ru(0001)": {"cell": "1.01 nm², 64 atoms before the gas, 3×3 k-points and 540 eV", "whole_molecule": {"held_by": "3 bonds between its Al and the face's Ru, 1 bond between its O and the face's Ru and 2 bonds between its C and the face's Ru", "shortest_distances_Å": {"its Al to the face's Ru": 2.53, "its O to the face's Ru": 2.18, "its C to the face's Ru": 2.53}, "its_most_stretched_bond": "Al–O, by 4%", "bader_charge_of_the_bound_molecule_e": 0.25, "binding_energy_eV": {"r²SCAN+rVV10": -2.57, "rev-vdW-DF2": -2.02, "optB88-vdW": -1.97, "spread": "0.60 eV (23%)"}, "vibrations": "calculated", "desorption": {"log10_prefactor_per_second_at_250_C": 20.0, "log10_rate_constant_per_second": {"r²SCAN+rVV10": [-10.5, -4.7, -0.7], "rev-vdW-DF2": [-3.9, 0.7, 3.7], "optB88-vdW": [-3.4, 1.1, 4.1], "spread": [7.1, 5.8]}}}, "fastest_reaction_by_r²SCAN+rVV10_at_250_C": {"equation": "AlMe₂(OiPr) → AlMe(OiPr)* + Me*", "doubts": ["Some of these results are doubtful; see the notes after them."], "sort": "scission of its Al–Me bond", "bader_charge_of_the_gas's_atoms_at_its_end_e": 0.3, "reaction_energy_eV": {"r²SCAN+rVV10": -3.15, "rev-vdW-DF2": -2.71, "optB88-vdW": -2.61, "spread": "0.54 eV (17%)"}, "vibrations": "calculated", "notes_on_the_results": {"doubts": ["No barrier was found on the path to its product, so its rate is an upper limit.", "Its reaction energy is that of a lower form of the product, to which no way was calculated."]}}, "other_reactions": [{"equation": "AlMe₂(OiPr) → C₅H₁₂AlO* + H*, by C–H scission", "notes_on_the_results": {"doubts": ["No path was found."]}}]}, "Al₂O₃": {"cell": "1.11 nm², 111 atoms before the gas, 1×1 k-points and 540 eV", "doubts": ["Some of these results are doubtful; see the notes after them."], "whole_molecule": {"held_by": "1 bond between its O and the face's Al and 1 bond between its Al and the face's O", "shortest_distances_Å": {"its O to the face's Al": 1.88, "its Al to the face's O": 1.89}, "its_most_stretched_bond": "Al–O, by 11%", "bader_charge_of_the_bound_molecule_e": 0.01, "binding_energy_eV": {"r²SCAN+rVV10": -2.67, "rev-vdW-DF2": -2.31, "optB88-vdW": -2.59, "HSE06-D3(BJ)": -2.67, "ωB97M-V": -2.74, "spread": "0.43 eV (16%)"}, "vibrations": "calculated", "desorption": {"log10_prefactor_per_second_at_250_C": 21.2, "log10_rate_constant_per_second": {"r²SCAN+rVV10": [-8.7, -3.0, 0.9], "rev-vdW-DF2": [-4.4, 0.5], "optB88-vdW": [-7.8, -2.2, 1.5], "HSE06-D3(BJ)": [-8.7, -3.0, 0.9], "ωB97M-V": [-9.6, -3.7, 0.3]}}}, "fastest_reaction_by_r²SCAN+rVV10_at_250_C": {"equation": "O–H* + AlMe₂(OiPr) → O–AlMe₂* + iPrOH", "doubts": ["Some of these results are doubtful; see the notes after them."], "sort": "exchange of its OiPr with the face's O–H", "lengths_at_its_top_Å": {"O–H, parting": 1.25, "H–O, forming": 1.18, "Al–O, forming": 1.83}, "reaction_energy_with_the_by_product_in_the_gas_eV": {"r²SCAN+rVV10": -1.79, "rev-vdW-DF2": -1.56, "optB88-vdW": -1.71, "HSE06-D3(BJ)": -1.85, "ωB97M-V": -1.8, "spread": "0.29 eV (16%)"}, "desorption_barrier_of_the_by_product_eV": {"r²SCAN+rVV10": 0.62, "rev-vdW-DF2": 0.61, "optB88-vdW": 0.71, "HSE06-D3(BJ)": 0.56, "ωB97M-V": 0.56, "spread": "0.15 eV (24%)"}, "vibrations": "calculated and estimated", "log10_prefactor_per_second_at_250_C": 13.7, "notes_on_the_results": {"doubts": ["A neighbouring proton served, and at the path's end its group hasn't got the reacting group's own in return.", "Its top has no imaginary vibration among the atoms that were moved, so it's very flat, or needs more of the face to move."]}}, "other_reactions": [{"equation": "AlMe₂(OiPr) → AlC₅H₁₃O(H)*, with what it took from the face in brackets", "r²SCAN+rVV10": {"reaction_energy_eV": -2.57}, "notes_on_the_results": {"doubts": ["No barrier was found.", "At 250 °C its product mostly falls back."]}}, {"equation": "O–H* + AlMe₂(OiPr) → O–AlMe(OiPr)* + CH₄", "r²SCAN+rVV10": {"reaction_energy_with_the_by_product_in_the_gas_eV": -3.25}}], "notes_on_the_results": {"doubts": ["One of the face's protons moved to, or well towards, another atom under the bound molecule. The binding includes that, and no barrier to it was searched for."]}}}, "inhibitor_on_the_clean_surfaces": {"Ru(0001)": {"cell": "1.01 nm², 64 atoms before the gas, 3×3 k-points and 540 eV", "whole_molecule": {"held_by": "4 bonds between its C and the face's Ru, 2 bonds between its O and the face's Ru and 1 bond between its H and the face's Ru", "shortest_distances_Å": {"its C to the face's Ru": 2.18, "its O to the face's Ru": 2.11, "its H to the face's Ru": 1.83}, "its_most_stretched_bond": "C–H, by 9%", "bader_charge_of_the_bound_molecule_e": -0.6, "binding_energy_eV": {"r²SCAN+rVV10": -2.17, "rev-vdW-DF2": -1.67, "optB88-vdW": -1.52, "spread": "0.65 eV (30%)"}, "vibrations": "calculated", "desorption": {"log10_prefactor_per_second_at_250_C": 20.0, "log10_rate_constant_per_second": {"r²SCAN+rVV10": [-6.1, -1.1, 2.3], "rev-vdW-DF2": [-0.2, 3.7, 6.3], "optB88-vdW": [1.5, 7.5]}}}, "fastest_reaction_by_r²SCAN+rVV10_at_250_C": {"equation": "Hacac → C₅H₇O₂* + H*, by C–H scission", "doubts": ["Some of these results are doubtful; see the notes after them."], "sort": "scission of one of its C–H bonds", "lengths_at_its_top_Å": {"C–H, parting": 1.39}, "bader_charge_of_the_gas's_atoms_at_its_end_e": -1.01, "vibrations": "calculated", "notes_on_the_results": {"doubts": ["Its reaction energy is that of a lower form of the product, to which no way was calculated."]}}, "other_reactions": [{"equation": "Hacac → acac* + H*, by O–H scission", "doubts": ["Some of these results are doubtful; see the notes after them."], "notes_on_the_results": {"doubts": ["Its reaction energy is that of a lower form of the product, to which no way was calculated."]}}]}, "Al₂O₃": {"cell": "1.11 nm², 111 atoms before the gas, 1×1 k-points and 540 eV", "whole_molecule": {"held_by": "1 bond between its O and the face's Al and 1 hydrogen bond between its O and the face's H", "shortest_distances_Å": {"its O to the face's Al": 1.96, "its O to the face's H": 1.96}, "bader_charge_of_the_bound_molecule_e": -0.01, "binding_energy_eV": {"r²SCAN+rVV10": -1.44, "rev-vdW-DF2": -1.28, "optB88-vdW": -1.52, "HSE06-D3(BJ)": -1.39, "ωB97M-V": -1.5, "spread": "0.24 eV (17%)"}, "vibrations": "calculated", "desorption": {"log10_prefactor_per_second_at_250_C": 18.9, "log10_rate_constant_per_second": {"r²SCAN+rVV10": [3.1, 6.1, 8.2], "rev-vdW-DF2": [5.0, 7.7, 9.5], "optB88-vdW": [2.1, 5.3, 7.5], "HSE06-D3(BJ)": [3.7, 6.6, 8.5], "ωB97M-V": [2.4, 5.6, 7.7], "spread": [2.9, 2.4, 2.0]}}}, "fastest_reaction_by_r²SCAN+rVV10_at_250_C": {"equation": "OH* + Hacac → acac* + H₂O", "sort": "condensation of its O–H with the face's O–H group", "lengths_at_its_top_Å": {"O–H, parting": 1.65, "H–O, forming": 0.99, "Al–O, forming": 2.44}, "reaction_energy_with_the_by_product_in_the_gas_eV": {"r²SCAN+rVV10": -0.27, "rev-vdW-DF2": -0.13, "optB88-vdW": -0.3, "HSE06-D3(BJ)": -0.29, "ωB97M-V": -0.36, "spread": "0.23 eV (85%)"}, "the_same_with_the_product_settled_to_a_lower_form_which_the_rates_do_not_use_eV": {"r²SCAN+rVV10": -0.67, "rev-vdW-DF2": -0.56, "optB88-vdW": -0.74, "HSE06-D3(BJ)": -0.71, "ωB97M-V": -0.78, "spread": "0.22 eV (33%)"}, "desorption_barrier_of_the_by_product_eV": {"r²SCAN+rVV10": 0.91, "rev-vdW-DF2": 0.77, "optB88-vdW": 0.84, "HSE06-D3(BJ)": 0.76, "ωB97M-V": 0.88, "spread": "0.15 eV (16%)"}, "vibrations": "calculated", "log10_prefactor_per_second_at_250_C": 13.1}, "other_reactions": [{"equation": "Hacac → acac* + H*, by O–H scission", "doubts": ["Some of these results are doubtful; see the notes after them."], "notes_on_the_results": {"doubts": ["At 250 °C its product mostly falls back.", "Another proposed path, which might be lower, came to nothing in DFT.", "Its reaction energy is that of a lower form of the product, to which no way was calculated."]}}]}}, "inhibitor_layers": {"Ru(0001)": {"form": "a layer of C₅H₇O₂ from Hacac, held by C–Ru and O–Ru bonds (Hacac → C₅H₇O₂* + ½ H₂)", "molecules_in_the_cell": 4, "molecules_per_nm2": 2.5, "height_Å": 4.5, "bonds_to_the_face": {"C–Ru": {"for_each_molecule": 3.0, "mean_Å": 2.25}, "O–Ru": {"for_each_molecule": 1.8, "mean_Å": 2.17}}, "share_of_the_face_hidden_from_above": 0.89, "widest_opening_from_above_Å": 1.5, "widest_opening_with_one_missing_Å": 3.9, "energy_of_adding_the_first_eV": {"r²SCAN+rVV10": -2.35, "rev-vdW-DF2": -1.91, "optB88-vdW": -1.8, "spread": "0.55 eV (23%)"}, "loss_by_H₂O": {"equation": "C₅H₇O₂* + H₂O → Hacac + OH*", "doubts": ["Some of these results are doubtful; see the notes after them."], "note": "In r²SCAN+rVV10 its top is crossed far faster than this, and the rate is set by the escape of what leaves.", "reaction_energy_with_the_by_product_adsorbed_eV": {"r²SCAN+rVV10": -0.28, "rev-vdW-DF2": -0.18, "optB88-vdW": -0.32, "spread": "0.14 eV (50%)"}, "reaction_energy_with_the_by_product_in_the_gas_eV": {"r²SCAN+rVV10": 1.2, "rev-vdW-DF2": 0.88, "optB88-vdW": 0.81, "spread": "0.39 eV (32%)"}, "vibrations": "calculated", "log10_rate_per_molecule_per_second": {"r²SCAN+rVV10": [-5.2, -2.4, -0.5], "rev-vdW-DF2": [-1.6, -0.6, -0.2], "optB88-vdW": [-0.7, 0.1, 0.3], "spread": [4.5, 2.5, 0.8]}, "notes_on_the_results": {"doubts": ["A stretch of its way has no located saddle, and a higher one may lie there.", "The layer is crowded, in that its weakest molecule gains 1.2 eV less than a lone one in r²SCAN+rVV10. Any one molecule's loss can relieve that, so a fast loss may only thin the layer."]}}}, "Al₂O₃": {"form": "a layer of C₅H₇O₂ from Hacac, held by O–Al bonds, in place of some of the face's OH (Hacac + OH* → C₅H₇O₂* + H₂O)", "molecules_in_the_cell": 4, "molecules_per_nm2": 3.6, "height_Å": 4.0, "bonds_to_the_face": {"O–Al": {"for_each_molecule": 2.0, "mean_Å": 1.92}}, "hydrogen_bonds": {"the face's O–H to its O": {"for_each_molecule": 0.5, "mean_Å": 2.01}}, "share_of_the_face_hidden_from_above": 0.92, "widest_opening_from_above_Å": 2.2, "widest_opening_with_one_missing_Å": 2.4, "face's_protons_left_in_the_cell": {"O–H": 4}, "energy_of_adding_the_first_eV": {"r²SCAN+rVV10": -0.67, "rev-vdW-DF2": -0.56, "optB88-vdW": -0.74, "HSE06-D3(BJ)": -0.71, "ωB97M-V": -0.78, "spread": "0.22 eV (33%)"}, "loss_by_heat": {"equation": "C₅H₇O₂* + H* → Hacac", "doubts": ["Some of these results are doubtful; see the notes after them."], "reaction_energy_with_the_by_product_in_the_gas_eV": {"r²SCAN+rVV10": 1.17, "rev-vdW-DF2": 1.03, "optB88-vdW": 1.34, "HSE06-D3(BJ)": 0.94, "ωB97M-V": 1.32, "spread": "0.40 eV (34%)"}, "vibrations": "calculated", "log10_rate_per_molecule_per_second": {"r²SCAN+rVV10": [1.0, 3.4, 5.0], "rev-vdW-DF2": [0.4, 2.9, 4.6], "optB88-vdW": [0.4, 2.8, 4.5], "HSE06-D3(BJ)": [1.9, 4.0, 5.5], "ωB97M-V": [0.4, 2.9, 4.5], "spread": [1.5, 1.2, 1.0]}, "notes_on_the_results": {"doubts": ["The layer is crowded, in that its weakest molecule gains 0.7 eV less than a lone one in r²SCAN+rVV10. Any one molecule's loss can relieve that, so a fast loss may only thin the layer."]}}, "loss_by_H₂O": {"equation": "C₅H₇O₂* + H₂O → Hacac + OH*", "doubts": ["Some of these results are doubtful; see the notes after them."], "reaction_energy_with_the_by_product_in_the_gas_eV": {"r²SCAN+rVV10": 0.29, "rev-vdW-DF2": 0.14, "optB88-vdW": 0.41, "HSE06-D3(BJ)": 0.15}, "vibrations": "calculated", "log10_rate_per_molecule_per_second": {"r²SCAN+rVV10": [-3.7, -2.5, -1.6], "rev-vdW-DF2": [-4.5, -3.1, -2.2], "optB88-vdW": [-3.5, -2.3, -1.5], "HSE06-D3(BJ)": [-3.4, -2.4], "ωB97M-V": [-3.6, -2.4, -1.6]}, "notes_on_the_results": {"doubts": ["The layer is crowded, in that its weakest molecule gains 0.7 eV less than a lone one in r²SCAN+rVV10. Any one molecule's loss can relieve that, so a fast loss may only thin the layer."]}}}}, "precursor_on_a_full_layer": {"Ru(0001)": {"cell": "1.57 nm², with 156 atoms in the slab and its layer, 2×2 k-points and a cutoff of 540 eV", "not_searched": ["The clean face's reaction AlMe₂(OiPr) → C₅H₁₂AlO* + H*, by C–H scission wasn't searched here."], "whole_molecule": {"held_by": "bonding of its Al to an inhibitor's O and hydrogen bonding of its O to an inhibitor's H", "shortest_distances_Å": {"its O to an inhibitor's H": 1.35, "its Al to an inhibitor's O": 1.88}, "height_of_its_Al_above_the_undisturbed_layer's_highest_heavy_atom_Å": -1.6, "bader_charge_of_the_bound_molecule_e": 0.1, "binding_energy_eV": {"r²SCAN+rVV10": -1.51, "rev-vdW-DF2": -1.22, "optB88-vdW": -1.45, "spread": "0.29 eV (19%)"}, "vibrations": "estimated", "desorption": {"log10_prefactor_per_second_at_250_C": 21.1, "log10_rate_constant_per_second": {"r²SCAN+rVV10": [3.5, 6.8, 9.1], "rev-vdW-DF2": [7.0, 9.7, 11.5], "optB88-vdW": [4.2, 7.5, 9.6], "spread": [3.5, 2.9, 2.4]}}}, "fastest_reaction_by_r²SCAN+rVV10_at_250_C": {"equation": "AlMe₂(OiPr) → its products* (H–O formed)", "doubts": ["Some of these results are doubtful; see the notes after them."], "sort": "the reaction of a pose as DFT relaxed it", "reaction_energy_eV": {"r²SCAN+rVV10": -1.92, "rev-vdW-DF2": -1.63, "optB88-vdW": -1.91, "spread": "0.29 eV (15%)"}, "vibrations": "estimated", "notes_on_the_results": {"doubts": ["No barrier was found on the path to its product. By r²SCAN+rVV10 at 250 °C its product mostly falls back, so its rate rests on the assumed further step, and would be higher if that is quicker.", "That nothing hinders its way from the gas is the learned potential's finding alone."]}}, "other_reactions": [{"equation": "AlMe₂(OiPr) → AlMe(OiPr)* + Me*", "doubts": ["Some of these results are doubtful; see the notes after them."], "r²SCAN+rVV10": {"reaction_energy_eV": -0.93}, "notes_on_the_results": {"doubts": ["At 250 °C its product mostly falls back.", "The search moved inhibitors by up to 4.6 Å across the face, and the energies include that. No barrier to those moves was calculated, so the layer may block more than this shows."]}}, {"equation": "[C₅H₆O₂]H* + AlMe₂(OiPr) → [C₅H₆O₂]AlMe(OiPr)* + CH₄, where the inhibitor's group is in square brackets", "r²SCAN+rVV10": {"reaction_energy_with_the_by_product_in_the_gas_eV": -2.88}}]}, "Al₂O₃": {"note": "These take the layer as given, though r²SCAN+rVV10 doesn't show it to stay at 150 or 250 or 350 °C.", "cell": "1.11 nm², with 159 atoms in the slab and its layer, 1×1 k-points and a cutoff of 540 eV", "not_searched": ["The clean face's reaction AlMe₂(OiPr) → AlC₅H₁₃O(H)*, with what it took from the face in brackets wasn't searched here."], "whole_molecule": {"held_by": "bonding of its Al to an inhibitor's O", "shortest_distances_Å": {"its Al to an inhibitor's O": 1.87}, "height_of_its_Al_above_the_undisturbed_layer's_highest_heavy_atom_Å": 0.0, "bader_charge_of_the_bound_molecule_e": 0.04, "binding_energy_eV": {"r²SCAN+rVV10": -1.62, "rev-vdW-DF2": -1.43, "optB88-vdW": -1.74, "HSE06-D3(BJ)": -1.57, "ωB97M-V": -1.66, "spread": "0.31 eV (19%)"}, "vibrations": "estimated", "desorption": {"log10_prefactor_per_second_at_250_C": 20.8, "log10_rate_constant_per_second": {"r²SCAN+rVV10": [2.9, 6.4, 8.7], "rev-vdW-DF2": [5.2, 8.2, 10.2], "optB88-vdW": [1.6, 5.3, 7.8], "HSE06-D3(BJ)": [3.6, 6.9, 9.1], "ωB97M-V": [2.5, 6.0, 8.4], "spread": [3.6, 2.9, 2.4]}}}, "fastest_reaction_by_r²SCAN+rVV10_at_250_C": {"equation": "O–H* + AlMe₂(OiPr) → O–AlMe(OiPr)* + CH₄", "doubts": ["Some of these results are doubtful; see the notes after them."], "sort": "exchange of its Me with the face's O–H", "lengths_at_its_top_Å": {"O–H, parting": 1.63, "Al–C, parting": 2.29, "H–C, forming": 1.15, "Al–O, forming": 2.75}, "reaction_energy_with_the_by_product_in_the_gas_eV": {"r²SCAN+rVV10": -1.86, "rev-vdW-DF2": -1.67, "optB88-vdW": -1.95, "HSE06-D3(BJ)": -1.8, "ωB97M-V": -1.91, "spread": "0.28 eV (15%)"}, "vibrations": "calculated and estimated", "log10_prefactor_per_second_at_250_C": 12.4, "notes_on_the_results": {"doubts": ["Other bonds changed too, or an inhibitor was pushed up, and the energies include that."]}}, "other_reactions": [{"equation": "O–H* + AlMe₂(OiPr) → O–AlMe₂* + iPrOH", "doubts": ["Some of these results are doubtful; see the notes after them."], "r²SCAN+rVV10": {"reaction_energy_with_the_by_product_in_the_gas_eV": -0.92}, "notes_on_the_results": {"doubts": ["Other bonds changed too, or an inhibitor was pushed up, and the energies include that."]}}, {"equation": "[C₅H₇O₂]* + AlMe₂(OiPr) → Me* + [C₅H₇O₂]AlMe(OiPr)*, where the inhibitor's group is in square brackets", "doubts": ["Its way in between the inhibitors wasn't followed all the way from the gas, and may have a higher point.", "Some of these results are doubtful; see the notes after them."], "r²SCAN+rVV10": {"reaction_energy_eV": -2.33}, "notes_on_the_results": {"doubts": ["Its saddle wasn't followed down to the reactants and the products.", "Its product is a neutral AlC₉H₁₇O₃ with no bond to the face or the layer, which could desorb. That wasn't calculated, so its rate isn't that of anything's staying, and leaves out any escape before that product falls back.", "Other bonds changed too, or an inhibitor was pushed up, and the energies include that."]}}]}}, "precursor_on_a_layer_with_one_molecule_missing": {"Ru(0001)": {"cell": "1.57 nm², with 142 atoms in the slab and its layer, 2×2 k-points and a cutoff of 540 eV", "not_searched": ["No further reaction was searched, since in the learned potential the precursor reacts freely with the face itself."], "whole_molecule": {"held_by": "bonding of its Al to an inhibitor's O", "shortest_distances_Å": {"its Al to an inhibitor's O": 1.9}, "height_of_its_Al_above_the_undisturbed_layer's_highest_heavy_atom_Å": 0.7, "bader_charge_of_the_bound_molecule_e": 0.11, "binding_energy_eV": {"r²SCAN+rVV10": -1.74, "rev-vdW-DF2": -1.39, "optB88-vdW": -1.64, "spread": "0.35 eV (20%)"}, "vibrations": "estimated", "desorption": {"log10_prefactor_per_second_at_250_C": 20.1, "log10_rate_constant_per_second": {"r²SCAN+rVV10": [0.2, 4.1, 6.6], "rev-vdW-DF2": [4.4, 7.4, 9.4], "optB88-vdW": [1.4, 5.0, 7.4], "spread": [4.2, 3.3, 2.8]}}}, "fastest_reaction_by_r²SCAN+rVV10_at_250_C": {"equation": "AlMe₂(OiPr) → AlMe(OiPr)* + Me*, where the product has changes beyond this equation (1 O–H bond formed with the surface's H)", "doubts": ["Some of these results are doubtful; see the notes after them."], "sort": "scission of its Al–Me bond", "lengths_at_its_top_Å": {"Al–C, parting": 2.05}, "reaction_energy_eV": {"r²SCAN+rVV10": -2.98, "rev-vdW-DF2": -2.58, "optB88-vdW": -2.65, "spread": "0.40 eV (13%)"}, "vibrations": "estimated", "log10_prefactor_per_second_at_250_C": 11.9, "notes_on_the_results": {"doubts": ["Other bonds changed too, or an inhibitor was pushed up, and the energies include that."]}}}, "Al₂O₃": {"note": "These take the layer as given, though r²SCAN+rVV10 doesn't show it to stay at 150 or 250 or 350 °C.", "cell": "1.11 nm², with 147 atoms in the slab and its layer, 1×1 k-points and a cutoff of 540 eV", "not_searched": ["The clean face's reaction AlMe₂(OiPr) → AlC₅H₁₃O(H)*, with what it took from the face in brackets wasn't searched here."], "whole_molecule": {"held_by": "bonding of its Al to the face's O", "shortest_distances_Å": {"its Al to the face's O": 1.85}, "height_of_its_Al_above_the_undisturbed_layer's_highest_heavy_atom_Å": -2.0, "bader_charge_of_the_bound_molecule_e": 0.03, "binding_energy_eV": {"r²SCAN+rVV10": -1.47, "rev-vdW-DF2": -1.09, "optB88-vdW": -1.44, "HSE06-D3(BJ)": -1.34, "ωB97M-V": -1.58, "spread": "0.49 eV (33%)"}, "vibrations": "estimated", "desorption": {"log10_prefactor_per_second_at_250_C": 21.1, "log10_rate_constant_per_second": {"r²SCAN+rVV10": [8.2, 10.2], "rev-vdW-DF2": [9.6, 11.8, "at once"], "optB88-vdW": [5.5, 8.5, 10.5], "HSE06-D3(BJ)": [6.6, 9.4, 11.3], "ωB97M-V": [7.1, 9.4]}}}, "other_reactions": [{"equation": "O–H* + AlMe₂(OiPr) → O–AlMe(OiPr)* + CH₄", "r²SCAN+rVV10": {"reaction_energy_with_the_by_product_in_the_gas_eV": -1.54}}, {"equation": "[C₅H₇O₂]* + AlMe₂(OiPr) → Me* + [C₅H₇O₂]AlMe(OiPr)*, where the inhibitor's group is in square brackets", "doubts": ["Its way in between the inhibitors wasn't followed all the way from the gas, and may have a higher point.", "Some of these results are doubtful; see the notes after them."], "r²SCAN+rVV10": {"reaction_energy_eV": -0.92}, "notes_on_the_results": {"doubts": ["At 250 °C its product mostly falls back.", "Other bonds changed too, or an inhibitor was pushed up, and the energies include that."]}}], "notes_on_the_results": {"doubts": ["The precursor binds less strongly here than on the full layer. That layer's pose was tried here too, less the missing molecule, and did worse than there."]}}}, "comparison": {"about": "These are calculated steps on ideal slabs, and no forecast of whether or where a film grows, even where the methods agree. A rule that we built on such steps called 22 of 50 published cases of selective deposition rightly (44%), where always saying “no selectivity” gets 25. What follows comes from the same states as the rates above. The precursor's uptake is how often an empty site gains it for at least a second. Where the bound molecule stays that long, every collision is assumed to count, less any that a calculated saddle before that state turns back. Otherwise it's the collisions times the chance of its likeliest reaction that leaves its central atom there. It has a range where a product can fall back or carry that atom off, or where the whole molecule, if it ignored its neighbours, would fill most sites but leaves within a second, as the further step that uses that state up takes a second or no time. Where r²SCAN+rVV10 has a by-product leave within that second, its calculated exit is the further step, and gives no range. By our own criterion the inhibitor stays where a lone molecule takes the layer's form within 100 s at 100 Pa, and then can't return to the gas within a second. A form that loses an H to a metal, or an acidic one to a bare metallic nitride's N or a metal's adsorbed O (whose hop to the metal is assumed), stays instead unless it's over 0.2 eV uphill in free energy, with that H adsorbed or gone as H₂ at 0.1 Pa, and always where we lack the H's energy. The layer is then taken to be complete, unless heat removes one of its molecules, or takes one over the top of a scission on a metal (other than a β hydrogen's), within a second, which may only thin it, and the precursor then has no rate. Nor has it where a form that wouldn't last crosses such a top, or loses one of two fragments other than H, sooner than it returns to the gas. Otherwise, where no form stays the surface is taken to be clean, though a few molecules may still break there, and where only another form does, whose layer wasn't calculated, the precursor has no rate. A layer is full by our own cut-off on what a further molecule gains, and a missing molecule's site is as it was before the inhibitor came. Further bonds, cross-links and reactions of a molecule's leftover ligands are left out, and only a few sorts of loss were searched. A form that has given off a by-product is assumed not to return, though on a hydroxylated oxide it might, by taking a neighbouring OH's proton.", "the_inhibitor's_fate": {"Ru(0001)": {"note": "These leave out its decomposition, which has no calculated rate.", "r²SCAN+rVV10": ["stays unless it decomposes", "stays unless it decomposes", "stays unless it decomposes"], "rev-vdW-DF2": ["stays unless it decomposes", "stays unless it decomposes", "stays but may not fill its layer"], "optB88-vdW": ["stays unless it decomposes", "stays unless it decomposes", "stays but may not fill its layer"]}, "Al₂O₃": {"r²SCAN+rVV10": ["thins or decomposes", "thins or decomposes", "thins or decomposes"], "rev-vdW-DF2": ["thins or decomposes", "thins or decomposes", "thins or decomposes"], "optB88-vdW": ["thins or decomposes", "thins or decomposes", "thins or decomposes"], "HSE06-D3(BJ)": ["thins or decomposes", "thins or decomposes", "thins or decomposes"], "ωB97M-V": ["thins or decomposes", "thins or decomposes", "thins or decomposes"]}}, "log10_of_the_precursor's_uptake_on_Ru(0001)_over_that_on_Al₂O₃": {"without the inhibitor": {"r²SCAN+rVV10": [0.0, 0.0, 0.0], "rev-vdW-DF2": [0.0, 0.0, 0.0], "optB88-vdW": [0.0, 0.0, 0.0], "spread": [0.0, 0.0, 0.0]}}, "at_250_C": {"the inhibitor": "By r²SCAN+rVV10, on Ru(0001) the inhibitor stays unless it decomposes, and on Al₂O₃ it thins or decomposes. On Ru(0001) H₂O removes a better-held molecule of the layer in very roughly 10^2 s (C₅H₇O₂* + H₂O → Hacac + OH*, +1.2 eV), which may only thin it, as it's crowded. What that leaves can differ from the calculated gap. On Ru(0001) no rate is given for the layer's loss by heat. On Al₂O₃ heat removes a better-held molecule of the layer in about 10^-3 s (C₅H₇O₂* + H* → Hacac, +1.2 eV), which may only thin it, as it's crowded. What that leaves can differ from the calculated gap. On Al₂O₃ H₂O removes a better-held molecule of the layer in about 10^2 s (C₅H₇O₂* + H₂O → Hacac + OH*, +0.3 eV), which may only thin it, as it's crowded. What that leaves can differ from the calculated gap.", "without the inhibitor": "By r²SCAN+rVV10, on Ru(0001) the precursor binds by 2.6 eV and stays, and is assumed to be taken up at every collision, which is an upper limit, as any barrier on its way in is left out. On Al₂O₃ the precursor binds by 2.7 eV and stays, and is assumed to be taken up at every collision, which is an upper limit, as any barrier on its way in is left out. Its calculated uptake is within tenfold on the two by all 3 methods. It's over 1 s⁻¹ on both by all 3 methods."}}, "run_times": {"about": "Measured hours of all the calculations that this pair draws on, most of which other records share. A card is a GPU.", "programs": ["dft", "dft", "PET-MAD-S 1.6.0", "simple-dftd3 1.7"], "r²SCAN+rVV10": {"core_hours": 1508.37}, "rev-vdW-DF2": {"core_hours": 181.73}, "optB88-vdW": {"core_hours": 210.44}, "HSE06-D3(BJ)": {"core_hours": 37.0, "card_hours": 0.11}, "ωB97M-V": {"core_hours": 164.21, "card_hours": 0.16}, "searches, and other runs": {"core_hours": 831.05, "card_hours": 0.37}}}